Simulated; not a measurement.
{"formula": "CeAgSi2", "space_group": "Cmcm", "property": "relaxed structure and formation energy", "method": {"name": "r²SCAN", "program": "dft", "known_error": "On alloys and other crystals with few anions or none in our tests, it missed measured formation enthalpies by 0.05 eV per atom and volumes by 1.5% on average."}, "notes": ["A learned potential took the relaxation's first steps, and DFT finished it. No distortion of lower symmetry was looked for, except any that an order of spins or orbitals brings, so the crystal may be unstable against one.", "The hull is built from a list of measured and predicted phases of these elements, in the same method. Most of those were relaxed by a learned potential and then loosely by DFT, which in a few left the potential's cell as it was.", "In our tests the cohesive energies of 22 transition metals missed by 0.4 eV per atom on average, and a compound carries its elements' errors in proportion.", "The states at the Fermi level are averaged over about 0.1 eV.", "A label such as Si1 counts that element's sites, in the structure's order.", "The formation energy is relative to fcc Ce, fcc Ag and diamond Si.", "Our list of phases has no other structure of this formula, so none was compared.", "r²SCAN leaves the 4f electron of trivalent Ce at the Fermi level, which can make an insulator a metal. A partly filled 4f shell has several states in r²SCAN, and a calculation can end in one that is up to 0.1 eV per atom above the lowest.", "r²SCAN can give a metal moments that are too large, or that the real one lacks, and can choose the wrong order.", "The moment on Ce is the spin alone, without the orbital moment, which opposes the spin and is usually larger."], "structure": {"cell": {"a": 4.239, "b": 17.54, "c": 4.244}, "sites": [["Ce", "4c", 0, 0.0976, 0.25], ["Ag", "4c", 0, 0.7518, 0.25], ["Si", "4c", 0, 0.3357, 0.25], ["Si", "4c", 0, 0.4676, 0.25]], "relaxed_in": "r²SCAN", "before_relaxation": {"source": "a calculated one from the Materials Project", "space_group": "Cmcm", "cell": {"a": 4.235, "b": 17.555, "c": 4.213}, "sites": [["Ce", "4c", 0, 0.0965, 0.25], ["Ag", "4c", 0, 0.7518, 0.25], ["Si", "4c", 0, 0.3362, 0.25], ["Si", "4c", 0, 0.468, 0.25]]}}, "values": {"formation_energy_eV_per_atom": -0.543, "energy_above_hull_meV_per_atom": 0, "cohesive_energy_eV_per_atom": 4.59, "band_gap_eV": 0.0, "states_at_fermi_level_per_eV_per_atom": 0.39, "unenhanced_sommerfeld_coefficient_mJ_per_K2_per_mol_of_atoms": 0.93, "density_g_per_cm3": 6.4, "volume_Å3_per_atom": 19.72, "magnetic_order": "antiferromagnetic", "net_moment_μB_per_formula_unit": 0.0, "dimensions_of_bonding": 3, "is_polar": false, "nearest_neighbours_Å": {"Si–Si": 2.31, "Ag–Si": 2.58, "Ce–Si": 3.11}, "neighbours": {"Ce": "10 Si (2 at 3.11, 4 at 3.21 and 4 at 3.22 Å) and 4 Ag (2 at 3.39 and 2 at 3.44 Å)", "Ag": "4 Si (2 at 2.58 and 2 at 2.62 Å), 4 Ag at 3.00 Å and 4 Ce (2 at 3.39 and 2 at 3.44 Å)", "Si1": "1 Si at 2.31 Å, 4 Ag (2 at 2.58 and 2 at 2.62 Å) and 4 Ce at 3.22 Å", "Si2": "3 Si (1 at 2.31 and 2 at 2.41 Å) and 6 Ce (2 at 3.11 and 4 at 3.21 Å)"}, "lowest_mixture_of_other_formulas": [{"formula": "CeAg2Si2", "space_group": "I4/mmm", "share_of_atoms": 0.625, "formation_energy_eV_per_atom": -0.428, "structure_is_from": "the Materials Project"}, {"formula": "CeSi2", "space_group": "I4_1/amd", "share_of_atoms": 0.375, "formation_energy_eV_per_atom": -0.676, "structure_is_from": "the Materials Project"}]}, "notes_on_the_results": {"notes": ["The relaxed crystal is itself among the listed phases, one from the Materials Project, and the Materials Project or the COD lists a sample in its space group."]}, "run_times": {"relaxation_and_ground_state": ["r²SCAN single point, 7 runs (8 atoms): from 27 s (270 k-points, light settings) to 2.4 min (270 k-points, spin-polarised, light settings) on 4 vCPUs (AMD EPYC), summing to 8.3 min.", "r²SCAN single point, 10 runs (spin-polarised): from 26 s (16 atoms, 160 k-points, light settings) to 20 min (16 atoms, 294 k-points) on 16 vCPUs (AMD EPYC), summing to 37 min.", "r²SCAN relaxation, 4 runs (spin-polarised): from 58 s (8 atoms, 270 k-points, 8 steps) to 6.9 min (16 atoms, 140 k-points, 5 steps) on 16 vCPUs (AMD EPYC), summing to 11 min.", "r²SCAN single point with band energies (16 atoms, 294 k-points, bands at 222 k-points, spin-polarised): 2.2 min on 16 vCPUs (AMD EPYC).", "Together these used 14 vCPU-hours."]}}